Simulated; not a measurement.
{"formula": "LaAu6Al", "space_group": "P4/mmm", "property": "electric field gradients and quadrupole couplings", "method": {"name": "r²SCAN", "program": "dft", "known_error": "These runs use's own PAW data, which differ from the ground state's."}, "notes": ["The gradients are for atoms at rest. Vzz is the tensor's principal value of largest size. A coupling is the size of eQVzz/h, for the isotope's tabulated quadrupole moment Q (Stone, IAEA, INDC(NDS)-0833, 2021). A site's number counts its element's sites in the structure's order.", "Spin–orbit coupling is left out, which can move the gradients at and beside Au. In our tests it moved some heavy elements' by next to nothing, and Bi's in Bi₂Se₃ by over half."], "caution": "Some of these results are doubtful; see the notes after them.", "values": {"sites": {"La": {"Vzz_1e21_V_per_m2": 6.77, "asymmetry": 0.0, "isotope": "139La", "quadrupole_coupling_size_MHz": 33.7, "highest_NQR_line_MHz": 7.23}, "Au1": {"Vzz_1e21_V_per_m2": -31.3, "asymmetry": 0.0, "Vzz_axis": "along c (towards a neighbouring Au)", "isotope": "197Au", "quadrupole_coupling_size_MHz": 414, "highest_NQR_line_MHz": 207}, "Au2": {"Vzz_1e21_V_per_m2": 5.7, "asymmetry": 0.53, "Vzz_axis": "at right angles to c", "isotope": "197Au", "quadrupole_coupling_size_MHz": 75.4, "highest_NQR_line_MHz": 39.4}, "Al": {"Vzz_1e21_V_per_m2": 0.15, "asymmetry": 0.0, "isotope": "27Al", "quadrupole_coupling_size_MHz": 0.53, "highest_NQR_line_MHz": 0.159}}}, "structure": {"cell": {"a": 4.135, "c": 9.665}, "sites": [["La", "1a", 0, 0, 0], ["Au", "2h", 0.5, 0.5, 0.1382], ["Au", "4i", 0, 0.5, 0.3388], ["Al", "1b", 0, 0, 0.5]], "relaxed_in": "r²SCAN", "starting_structure": "a calculated one from the Alexandria database"}, "ground_state": {"method": "r²SCAN", "program": "dft", "energy_above_hull_meV_per_atom": 73, "magnetic_order": "none"}, "notes_on_the_results": {"notes": ["By Löwdin's projections in the DFT code, Au1's d orbitals hold 9.65 electrons, and dxy + dx²−y² − (dxz + dyz)/2 − dz² is 0.00, with z along the axis of Vzz; Au2's d orbitals hold 9.69 electrons, and dxy + dx²−y² − (dxz + dyz)/2 − dz² is +0.06, with z along the axis of Vzz. These counts move charge from anions to cations, so they compare only between sites with like neighbours, and to about 0.03 electron. A positive imbalance makes Vzz more positive, but uneven p orbitals, which aren't counted, often outweigh it.", "The gradient at Au1 and Au2 is less sure than the known error says. Those of linear gold(I) were 11 to 38% too small, and those of square-planar gold(III) up to 1.9 mm/s off, most of all where the measured one is near zero.", "At La and Al, a coarser mesh of k-points may change the gradient by up to a quarter, or by 0.04 × 10²¹ V/m² where it is small."]}, "run_times": {"this_property": ["r²SCAN single point with electric field gradients (8 atoms, 2,352 k-points): 30 s on 4 vCPUs (AMD EPYC).", "r²SCAN single point with electric field gradients on a coarser k-mesh as a check (8 atoms, 1,152 k-points): 35 s on 4 vCPUs (Intel Xeon).", "r²SCAN single point (8 atoms, 576 k-points): 38 s on 4 vCPUs (Intel Xeon).", "Together these used 6.9 vCPU-minutes."]}}